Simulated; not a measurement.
{"formula": "ErAgGe", "space_group": "P-62m", "property": "Seebeck coefficient against doping and temperature", "of": {"carriers": "electrons"}, "method": {"name": "Boltzmann equation at a constant relaxation time, on HSE06's bands without spin–orbit coupling, as our own script fitted them to its levels and r²SCAN's", "program": "Our DFT code and BoltzTraP2 26.3.1", "known_error": "In our tests on five undoped semimetals at 300 K, it had the wrong sign in two, and missed the measured coefficients by 8 to 79 μV/K, while it gave another, Fe₂VAl, a false gap of about 1 eV. In later tests with our DFT code on ScAs and WSi₂, whose bands overlap by over 1 eV, it had the right signs, and missed their small coefficients by up to 7 μV/K. Our only test on a doped crystal whose bands overlap by over 0.1 eV in r²SCAN was Cu₃SbSe₄, which is really a semiconductor, and there it missed measured coefficients by up to 370 μV/K. Those tests were with spin–orbit coupling."}, "notes": ["BoltzTraP2 interpolated the bands from 469 k-points that symmetry leaves distinct, and misses further points near the edges by about 3 meV.", "Each mass is that of one parabolic band with as many electrons and the same conductivity or Seebeck coefficient. Those are of the electrons alone, and count the undoped crystal's own among them.", "The values without an axis are for grains of all orientations side by side.", "While one sign of carrier conducts, the coefficient depends on how the relaxation time changes with energy, and not on its length. The second set of values has scattering in proportion to the density of states, which in doped crystals missed measurements by more, nearly always falling short, and sometimes had the wrong sign. Among undoped semimetals it had the measured sign in CoSi, NbP, NbAs, TaAs and ScAs, but on r²SCAN's bands not in Fe₂VAl.", "Doping only moves the Fermi level in the static crystal's bands, which is crude at 10²¹ per cm³. Phonon drag and polarons are left out, and whether the crystal can be so doped or so heated isn't calculated.", "The remaining notes are on the crystal's structure and ground state.", "Er is calculated as trivalent, with its 4f electrons held in the core, so their moment and levels are left out. Its PAW file is pslibrary's, regenerated with an added f projector that was set by agreement with VASP."], "caution": "Some of these results are doubtful; see the notes after them.", "structure": {"cell": {"a": 7.077, "c": 4.163}, "sites": [["Er", "3f", 0.4156, 0, 0], ["Ag", "3g", 0.7481, 0, 0.5], ["Ge", "1a", 0, 0, 0], ["Ge", "2d", "1/3", "2/3", 0.5]], "relaxed_in": "r²SCAN", "starting_structure": "a measured one from the Crystallography Open Database"}, "values": {"net_doping_per_cm3": [1e+18, 1e+19, 1e+20, 1e+21], "seebeck_coefficient_microvolt_per_K": {"300 K": [-19, -19, -19, -14], "600 K": [-18, -19, -24, -30], "900 K": [-12, -13, -20, -41]}, "seebeck_coefficient_with_scattering_by_density_of_states_microvolt_per_K": {"300 K": [-17, -17, -14, -2], "600 K": [-16, -16, -18, -9], "900 K": [-9, -9, -12, -13]}, "seebeck_coefficient_by_axis_microvolt_per_K": {"a": {"300 K": [-19, -19, -22, -13], "600 K": [-7, -8, -20, -37], "900 K": [6, 5, -7, -50]}, "c": {"300 K": [-19, -19, -18, -14], "600 K": [-23, -23, -27, -26], "900 K": [-21, -22, -26, -37]}}, "conductivity_over_relaxation_time_1e18_per_ohm_m_s": {"300 K": [37, 37, 40, 65], "600 K": [40, 40, 42, 65], "900 K": [44, 44, 45, 65]}, "conductivity_over_relaxation_time_by_axis_1e18_per_ohm_m_s": {"a": {"300 K": [16, 16, 17, 32], "600 K": [18, 18, 19, 32], "900 K": [22, 22, 22, 33]}, "c": {"300 K": [78, 79, 84, 130], "600 K": [83, 83, 87, 130], "900 K": [89, 89, 92, 130]}}, "undoped_seebeck_coefficient_microvolt_per_K": {"300 K": -19, "600 K": -18, "900 K": -12}, "undoped_seebeck_coefficient_with_scattering_by_density_of_states_microvolt_per_K": {"300 K": -17, "600 K": -16, "900 K": -9}, "undoped_seebeck_coefficient_by_axis_microvolt_per_K": {"a": {"300 K": -19, "600 K": -7, "900 K": 7}, "c": {"300 K": -19, "600 K": -23, "900 K": -21}}, "undoped_conductivity_over_relaxation_time_1e18_per_ohm_m_s": {"300 K": 37, "600 K": 40, "900 K": 44}, "undoped_conductivity_over_relaxation_time_by_axis_1e18_per_ohm_m_s": {"a": {"300 K": 16, "600 K": 18, "900 K": 22}, "c": {"300 K": 78, "600 K": 82, "900 K": 89}}, "undoped_carriers_of_each_sign_per_cm3": {"300 K": 1.4e+20, "600 K": 1.9e+20, "900 K": 2.6e+20}, "fermi_level_above_the_conduction_band_bottom_eV": {"300 K": [0.1, 0.1, 0.12, 0.33], "600 K": [0.1, 0.1, 0.12, 0.33], "900 K": [0.1, 0.1, 0.12, 0.32]}, "conductivity_mass_in_electron_masses": {"300 K": [0.22, 0.22, 0.24, 0.44], "600 K": [0.27, 0.27, 0.29, 0.45], "900 K": [0.32, 0.32, 0.34, 0.48]}, "seebeck_mass_in_electron_masses": {"300 K": [0.78, 0.78, 0.78, 0.54], "600 K": [0.77, 0.77, 0.77, 0.65], "900 K": [0.76, 0.76, 0.75, 0.69]}, "highest_power_factor_over_relaxation_time_1e10_W_per_m_K2_s": {"300 K": 1.8, "600 K": 5.8, "900 K": 11}, "doping_at_that_power_factor_per_cm3": {"300 K": 3e+20, "600 K": 1e+21, "900 K": 1e+21}, "seebeck_coefficient_at_that_power_factor_microvolt_per_K": {"300 K": -20, "600 K": -30, "900 K": -41}, "overlap_of_these_bands_eV": 0.32}, "ground_state": {"method": "r²SCAN", "program": "our DFT code", "energy_above_hull_meV_per_atom": 0, "magnetic_order_without_4f_moments": "none"}, "notes_on_the_results": {"notes": ["The bands are r²SCAN's, corrected by a fit to HSE06's own levels at 61 k-points. Near the edges the fit misses a point that is left out of it by about 11 meV, on average.", "The bands have an overlap of 0.32 eV, against an overlap of 0.33 eV in r²SCAN. A narrow gap or an overlap can change much with the method, and these results with it. The 4f electrons of Er are held in the core. That leaves out their moments, which would scatter the carriers, and their levels, which may lie in the gap and trap them.", "Within 0.3 eV of their bottom, the conduction bands have minima at a point near k = (0.18, 0.18, 0) (6 valleys). Here k is in the reciprocal axes of the conventional cell. Valleys with a barrier of under 15 meV between them count as one.", "These bands leave out spin–orbit coupling, which our DFT code can't give with the PAW files that we made to hold 4f in the core. It would change the coefficient wherever it splits or moves a band's edge. In VASP's r²SCAN, the bands have an overlap of 0.33 eV with it, and an overlap of 0.33 eV without.", "If the real crystal has a gap, even HSE06 may leave it too narrow or closed, since the structure was relaxed without one, which can move the bonds that set it.", "The undoped crystal's own electrons and holes change the coefficient by 10 μV/K or more up to 10²⁰ per cm³ at 300 K, up to 10²⁰ at 600 K and up to 10²¹ at 900 K, and the second set's often at heavier doping and lower temperature too. Those values hang on the overlap, and on giving electrons and holes the same relaxation time.", "The undoped values hang on the overlap, and the coefficient above all on the assumption that electrons and holes have the same relaxation time.", "The highest power factor is sought among the dopings of 10¹⁷ to 10²¹ per cm³ that give the coefficient the carriers' own sign, and leave the Fermi level within 0.5 eV of the overlap. At 600 and 900 K it is still rising at one of those limits. At 300, 600 and 900 K its coefficient is under 100 μV/K in size, so the carriers' own conduction of heat would leave a poor thermoelectric.", "The remaining notes are on the crystal's structure and ground state.", "Learned potentials relaxed some other structures of this formula and put them higher, and DFT didn't calculate them, so one may still be lower."]}, "run_times": {"this_property": ["Our DFT code, r²SCAN single point with band energies, 4 runs (9 atoms, 360 k-points): from 24 s (bands at 9 k-points) to 34 s (bands at 77 k-points) on 4 vCPUs, summing to 2.0 min.", "Our DFT code, r²SCAN single point with band energies, 3 runs (9 atoms, 360 k-points): from 19 s (bands at 183 k-points) to 22 s (bands at 127 k-points) on 16 vCPUs (Intel Xeon), summing to 62 s.", "Gaussian-process model of a hybrid's correction to the bands, 4 runs: 2 to 3 s each on 4 vCPUs (AMD EPYC), summing to 9 s.", "Our DFT code, HSE06 single point with band energies, 3 runs (9 atoms, 45 k-points, light settings): from 2.5 min (bands at 16 k-points) to 4.5 min (bands at 20 k-points) on 16 vCPUs, summing to 9.7 min.", "BoltzTraP2, band interpolation and Boltzmann transport (9 atoms, 8 bands, 469 irreducible k-points): 17 s on 4 vCPUs (AMD EPYC).", "BoltzTraP2, band interpolation and search for valleys (9 atoms, 8 bands, 469 irreducible k-points): 14 s on 4 vCPUs (AMD EPYC).", "Together these used 3.0 vCPU-hours."]}}